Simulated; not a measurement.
{"formula": "Cs2IrI2Cl4", "space_group": "I4/mmm", "property": "Bader charges", "method": {"name": "r²SCAN+rVV10, with Bader's analysis of the density", "program": "our DFT code", "known_error": "In our tests on over 100 crystals, our DFT code's and VASP's mean charges of an element differed by 0.01 e in the median, and by about 0.3 e at most, in perchlorates, where our DFT code's match a calculation with all the electrons."}, "notes": ["A Bader charge is not an oxidation state: in a salt it's usually smaller, and in an alloy it also counts how the atoms share the space.", "Our own script averages the atoms' charges, and gives any maximum of the density on a bond between two like atoms of a non-metal or metalloid to those atoms.", "Electrons between the atoms, as in an electride, count as an atom's unless the density has a maximum there.", "The values leave out spin–orbit coupling.", "The remaining notes are on the crystal's structure and ground state.", "Without a U, r²SCAN+rVV10 can turn an insulating oxide or halide with moments into a metal.", "The magnetic orders were compared without spin–orbit coupling, which is strong on Ir, and can change which is lowest.", "r²SCAN+rVV10 can give a metal moments that are too large, or that the real one lacks, and can choose the wrong order."], "caution": "The crystal's structure or ground state is in some doubt; see the notes after the results.", "values": {"mean_charges_e": {"Cs": 0.86, "Ir": 0.89, "I": -0.19, "Cl": -0.55}, "mean_basin_volumes_Å3": {"Cs": 36.2, "Ir": 15.5, "I": 40.9, "Cl": 28.8}}, "structure": {"cell": {"a": 7.862, "c": 9.224}, "sites": [["Cs", "4d", 0, 0.5, 0.25], ["Ir", "2a", 0, 0, 0], ["I", "4e", 0, 0, 0.2877], ["Cl", "8h", 0.2117, 0.2117, 0]], "relaxed_in": "r²SCAN+rVV10", "starting_structure": "a calculated one from the Alexandria database"}, "ground_state": {"method": "r²SCAN+rVV10", "program": "our DFT code", "energy_above_hull_meV_per_atom": 21, "magnetic_order": "ferromagnetic"}, "notes_on_the_results": {"notes": ["The remaining notes are on the crystal's structure and ground state.", "The Ir ions lie on a symmetry axis and, by a rough count from the net moment, may have their d level partly filled. Uniform strains that split it led to no clearly lower state, but no run started from a Jahn–Teller distortion that alternates from ion to ion. So r²SCAN+rVV10 could have missed a gap that needs such a distortion, or an order of the orbitals or charges.", "Spin–orbit coupling takes the ground state's density of states at the Fermi level from 0.51 to 0.36 per eV per atom.", "Spin–orbit coupling takes the ground state's largest spin moment from 0.44 to 0.26 μB."]}, "run_times": {"this_property": ["Our DFT code, r²SCAN+rVV10 single point with Bader charges (9 atoms, 8×8×8 k-mesh, spin-polarised): 14 s on 16 vCPUs (AMD EPYC)."]}}